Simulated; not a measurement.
{"formula": "TiMoCrMn", "space_group": "F-43m", "property": "Bader charges", "method": {"name": "r²SCAN, with Bader's analysis of the density", "program": "our DFT code", "known_error": "In our tests on over 100 crystals, our DFT code's and VASP's mean charges of an element differed by 0.01 e in the median, and by about 0.3 e at most, in perchlorates, where our DFT code's match a calculation with all the electrons."}, "notes": ["A Bader charge is not an oxidation state: in a salt it's usually smaller, and in an alloy it also counts how the atoms share the space.", "Our own script averages the atoms' charges, and gives any maximum of the density on a bond between two like atoms of a non-metal or metalloid to those atoms.", "Electrons between the atoms, as in an electride, count as an atom's unless the density has a maximum there.", "The remaining notes are on the crystal's structure and ground state.", "r²SCAN puts the magnetic metals Cr, Fe and Co too low in energy beside many of their compounds, so one that has been made can seem unstable, most of all where that element is among its competing phases.", "r²SCAN can give a metal moments that are too large, or that the real one lacks, and can choose the wrong order."], "values": {"mean_charges_e": {"Ti": 1.2, "Mo": -0.41, "Cr": -0.15, "Mn": -0.64}, "mean_basin_volumes_Å3": {"Ti": 9.6, "Mo": 17.1, "Cr": 12.8, "Mn": 14.0}}, "structure": {"cell": {"a": 5.981}, "sites": [["Ti", "4a", 0, 0, 0], ["Mo", "4b", 0.5, 0.5, 0.5], ["Cr", "4c", 0.25, 0.25, 0.25], ["Mn", "4d", 0.75, 0.75, 0.75]], "relaxed_in": "r²SCAN", "starting_structure": "a calculated one from the Alexandria database"}, "ground_state": {"method": "r²SCAN", "program": "our DFT code", "energy_above_hull_meV_per_atom": 141, "magnetic_order": "ferromagnetic"}, "run_times": {"this_property": ["Our DFT code, r²SCAN single point with Bader charges (4 atoms, 16×16×16 k-mesh, spin-polarised): 2.0 min on 4 vCPUs (Intel Xeon)."]}}